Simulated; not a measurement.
{"title": "Selective deposition: the packing of a layer of OctSH [1-octanethiol] on amorphous Si₃N₄ with 4.3 NH₂ and 4.3 NH per nm²", "series": [{"series": "Selective deposition: a layer of OctSH [1-octanethiol] on each surface", "what_changes": "the surface"}, {"series": "Selective deposition: a layer of each inhibitor on amorphous Si₃N₄ with 4.3 NH₂ and 4.3 NH per nm²", "what_changes": "the inhibitor"}], "layer": "a layer of C₈H₁₇S from OctSH, held by S–Si bonds, in place of some of the face's NH₂", "equation": "OctSH + NH₂* → C₈H₁₇S* + NH₃", "notation": "A star marks what is bound to the surface.", "method": {"slab": "The slab was cut from a glass that learned NEP potentials quenched from the melt, and that r²SCAN+rVV10 relaxed to zero stress. Its lower part is held, and the cut bonds there are capped with H. The learned PET-MAD-S 1.6 annealed both the glass and the slab's top, and r²SCAN+rVV10 then chose among several forms. For this record DFT relaxed all but the 39 held atoms of the slab's 105 (Si₃₁N₄₆H₂₈), in a periodic cell of 10.73 by 10.87 Å at 87° (1.16 nm²) that is 35 Å high.", "dft": "Plane-wave PAW DFT, with a cutoff of 510 eV (around which the plane waves fade out), the Γ point alone, Gaussian smearing of 0.01 eV and a dipole correction. Each gas is one molecule in a box, at the same cutoff. Structures were converged on r²SCAN+rVV10's own forces, nearly always to 0.04 eV/Å, and to 0.1 unless a doubt says otherwise, by our optimiser, in which a learned potential only chooses the next point. Each energy is then a single point with a search for lower electronic states, magnetic ones included. The values in HSE06-D3(BJ), optB88-vdW, rev-vdW-DF2 and ωB97M-V are such single points on r²SCAN+rVV10's structures, and not those methods' own minima or saddles.", "form": "Its form is the product of a first reaction on the clean face: condensation of its S–H with the face's N–H group.", "search": "Molecules were added one at a time, from 405 starts in all, which the potential PET-MAD (PET-MAD-S 1.6, learned from r²SCAN without spin), with D3(BJ) added, relaxed and ranked. In that search each took the lowest site that was left, and the earlier ones kept theirs, though DFT may have preferred other sites at each coverage. The best were also annealed from 450 K with a second learned potential. At each listed coverage DFT took a few steps from the best few of each search, and relaxed the lowest. A lower packing may exist."}, "known_errors": ["This method's transition states missed our check against measurements: r²SCAN+rVV10 put 18 of 19, mostly of small molecules on silicon and metals, lower against the gas than experiments do, and was off by 0.38 eV on average (76% of their mean size, or 3.7 decades in a rate at 250 °C), and rev-vdW-DF2 by 0.30 eV (59%). A second check judged r²SCAN+rVV10's mean errors by pass marks that we fixed beforehand. Its measurements are mostly of small molecules, and its desorptions mostly of weakly bound ones, near 200 K. The 55 free-energy barriers to desorption from metals were 22% off, mostly too high, which passes, but is no better than guessing one value for all (rev-vdW-DF2 was 30% off, mostly too low, and misses). Without Au and Ag r²SCAN+rVV10's error is 32%, which would miss. The 31 on bare oxides and graphite were 18% off, which passes (rev-vdW-DF2 was 29% off, and misses). The 20 prefactors of desorption were 1.5 decades off, mostly too high, which only just passes, but is no better than guessing one value for all. The 16 free-energy barriers to a first reaction on metals were 26% off, mostly too low, which misses (rev-vdW-DF2 was 26% off, mostly too low, and misses). The 14 free-energy barriers to a layer's decomposition on metals were 51% off, mostly too high, which misses, and is no better than guessing one value for all (rev-vdW-DF2 was 50% off, and misses). The worst was four times too high, in a perfect layer that left its fragments no free site, and 3 more layers gave no value. The 10 chances that a precursor reacts at a collision were 4.2 decades off, too high in 8, which misses, and is no better than guessing one value for all (rev-vdW-DF2 was 4.0 decades off, too high in 8, and misses). About half of those references are our estimates from the dose that saturates a face, whereas the calculation is for its best site. The 12 chances that H₂ or CH₄ reacts at a collision with a metal were 1.6 decades off, too high in 12, which passes (rev-vdW-DF2 was 1.0 decades off, too high in 10, and passes). The 43 full layers' densities were 27% off, which misses. On metals the outcome was right for 42 of 43 molecules that react on heating, and 18 of 27 that leave whole, which misses. Another 5 of its slowest cases hadn't ended. No rate was checked for a precursor of Mo, Ru or Hf, on a native oxide, or for any precursor on a layer.", "Of 30 random early layers that were searched again, twice as hard and from another seed, 28 (nine on conductors) were compared in r²SCAN+rVV10, as the other two had since been given another form. The full layer's count changed in 10 (36%), by one molecule in seven and by two in three, so its density is rough. At the same coverage the mean energy of adding moved by 0.05 eV on average (4% of its mean size), either way. The first molecule's moved by over 0.1 eV in five, and by 0.69 eV (32%) at most.", "This is one patch of 1.2 nm² of one glass, whose sites differ from each other and from other patches'. Its top has tetrahedra that share an edge, which may be unusually reactive.", "Every molecule takes one form, that of the first on the clean face, and counts only if it lies about as close to the face as that. Later reactions, such as further bonds to the face or cross-links, are left out, as are the barriers to adding each molecule. The cell holds a whole number of molecules, so the density comes in steps of 0.86 per nm². A real layer has disorder and gaps that so small a cell can't show.", "Energies are electronic ones, extrapolated to no smearing, with no zero-point, thermal or entropy terms and no spin–orbit coupling. They hold for this slab and coverage, and the slab's size wasn't varied for this case.", "These are calculated steps on ideal slabs, and no forecast of whether or where a film grows, even where the methods agree. A rule that we built on such steps called 22 of 50 published cases of selective deposition rightly (44%), where always saying “no selectivity” gets 25.", "The Si₃N₄ slab isn't in its lowest form. The values here count from the slab as it was prepared, unless they say otherwise."], "coverages": {"about": "An energy of adding is the equation's, for each molecule that was added since the row before, and is negative where that is favourable. Heights are those of each molecule's top atom above the clean face's four highest heavy atoms. The hidden share and the widest opening (a circle's diameter) are of the molecules' van der Waals spheres, seen from straight above. The spacing is the mean distance to the nearest molecule's foot. Charges are Bader's, for each molecule's largest fragment. All but the energies are r²SCAN+rVV10's.", "in_order": [{"molecules": 0, "per_nm2": 0.0, "protons_on_the_face": {"N–H": 15}, "dipole_e_Å": 0.48, "levels_from_the_vacuum_eV": {"highest_filled": -4.53, "lowest_empty": -0.76}}, {"molecules": 1, "per_nm2": 0.9, "energy_of_adding_eV": {"r²SCAN+rVV10": -0.71, "rev-vdW-DF2": -0.7, "optB88-vdW": -0.92, "HSE06-D3(BJ)": -0.94, "ωB97M-V": -0.79}, "bonds_to_the_face": {"S–Si": {"for_each_molecule": 1.0, "mean_Å": 2.18}}, "heights_Å": [4.4], "spacing_Å": 10.7, "hidden_share": 0.48, "widest_opening_Å": 5.6, "charge_e": -0.74, "protons_on_the_face": {"N–H": 13}, "dipole_e_Å": 0.29, "levels_from_the_vacuum_eV": {"highest_filled": -4.8, "lowest_empty": -0.85}}, {"molecules": 2, "per_nm2": 1.7, "bonds_to_the_face": {"S–Si": {"for_each_molecule": 1.0, "mean_Å": 2.16}}, "heights_Å": [4.3, 4.7], "spacing_Å": 3.4, "hidden_share": 0.9, "widest_opening_Å": 1.4, "charge_e": -0.73, "protons_on_the_face": {"N–H": 11}, "dipole_e_Å": 0.15, "levels_from_the_vacuum_eV": {"highest_filled": -4.97, "lowest_empty": -1.03}}, {"molecules": 3, "per_nm2": 2.6, "bonds_to_the_face": {"S–Si": {"for_each_molecule": 1.0, "mean_Å": 2.16}}, "heights_Å": [4.4, 6.1, 7.0], "spacing_Å": 4.1, "hidden_share": 0.99, "widest_opening_Å": 0.4, "charge_e": -0.72, "protons_on_the_face": {"N–H": 9}, "dipole_e_Å": 0.13, "levels_from_the_vacuum_eV": {"highest_filled": -5.0, "lowest_empty": -1.05}}, {"molecules": 4, "per_nm2": 3.4, "is": "the full layer", "bonds_to_the_face": {"S–Si": {"for_each_molecule": 1.0, "mean_Å": 2.15}}, "heights_Å": [7.4, 7.4, 8.7, 8.8], "spacing_Å": 4.0, "hidden_share": 0.98, "widest_opening_Å": 0.9, "charge_e": -0.71, "protons_on_the_face": {"N–H": 7}, "dipole_e_Å": 0.07, "levels_from_the_vacuum_eV": {"highest_filled": -5.06, "lowest_empty": -1.25}}, {"molecules": 5, "per_nm2": 4.3, "is": "one more than the full layer", "bonds_to_the_face": {"S–Si": {"for_each_molecule": 1.0, "mean_Å": 2.15}}, "heights_Å": [9.1, 9.2, 9.8, 10.0, 10.1], "spacing_Å": 3.6, "hidden_share": 1.0, "widest_opening_Å": 0.1, "charge_e": -0.7, "protons_on_the_face": {"N–H": 5}, "dipole_e_Å": 0.06, "levels_from_the_vacuum_eV": {"highest_filled": -4.99, "lowest_empty": -1.29}}]}, "full_layer": {"criterion": "By our own criterion the layer is full once further molecules would each gain over 0.6 eV less than the first, on average. That includes 0.1 eV, as its first molecule lies deeper than in the separate calculation on the clean face. The rest is the least limit that we use.", "molecules": 4, "per_nm2": 3.4, "count_by_each_method_among_the_listed_coverages": {"r²SCAN+rVV10": 4, "rev-vdW-DF2": 4, "optB88-vdW": 4, "HSE06-D3(BJ)": 4, "ωB97M-V": 4}}, "values": [{"quantity": "the energy of adding the first molecule", "eV": {"r²SCAN+rVV10": -0.71, "rev-vdW-DF2": -0.7, "optB88-vdW": -0.92, "HSE06-D3(BJ)": -0.94, "ωB97M-V": -0.79}, "agreement": "The slab's 5 methods with dispersion agree on the sign, and span 0.24 eV, or 34% of r²SCAN+rVV10's value."}, {"quantity": "the mean energy of adding a molecule, up to the full layer", "eV": {"r²SCAN+rVV10": -0.49, "rev-vdW-DF2": -0.52, "optB88-vdW": -0.75, "HSE06-D3(BJ)": -0.68, "ωB97M-V": -0.59}, "agreement": "The slab's 5 methods with dispersion agree on the sign, and span 0.26 eV, or 53% of r²SCAN+rVV10's value."}], "structure": {"about": "The full layer as r²SCAN+rVV10 relaxed it, in Å, without the hydrogens on carbon. The vacuum lies along +z.", "cell_in_the_plane": [[10.73, 0.0], [0.59, 10.85]], "molecules": ["C 6.22 9.45 20.21; C 4.85 8.87 20.56; C 4.47 7.65 19.71; C 4.27 7.95 18.23; C 3.93 6.72 17.42; C 3.68 7.03 15.94; C 3.93 5.83 15.02; C 2.89 4.73 15.12; S 1.30 5.17 14.33", "C -1.20 -5.52 22.25; C -1.74 -4.54 21.21; C -0.63 -3.84 20.43; C -1.17 -2.80 19.45; C -0.08 -2.10 18.64; C -0.66 -1.11 17.64; C 0.38 -0.25 16.93; C -0.26 0.61 15.86; S 0.87 1.93 15.28", "C 7.57 2.29 20.92; C 8.43 1.64 19.84; C 9.26 2.65 19.05; C 8.42 3.61 18.21; C 9.24 4.64 17.45; C 8.36 5.68 16.77; C 9.15 6.69 15.96; C 8.35 7.91 15.53; S 6.92 7.53 14.44", "C 3.29 4.73 22.24; C 3.68 3.94 21.00; C 2.46 3.47 20.21; C 2.81 2.90 18.83; C 3.63 1.62 18.86; C 3.96 1.10 17.46; C 4.94 2.00 16.71; C 5.03 1.62 15.24; S 6.13 2.82 14.39"], "atoms_of_the_face_that_they_are_bonded_to": "Si 6.45 1.73 12.55; Si 1.45 4.26 12.38; Si 7.93 7.50 12.54; Si 1.28 1.40 13.26"}, "notes_on_the_results": {"doubts": ["By r²SCAN+rVV10 this form wouldn't be taken up in 100 s at 100 Pa and then stay for a second, between 100 and 300 °C, so the layer may not form."]}, "run_times": ["search for a layer's packing with the learned potential PET-MAD and D3(BJ), 6 runs (131 to 261 atoms): 2 to 744 s each on 32 vCPUs (Intel Xeon).", "r²SCAN+rVV10 relaxation, with the learned potential PET-MAD choosing the steps, 3 runs (105 to 174 atoms): 26 to 183 s each on 16 vCPUs (AMD EPYC).", "r²SCAN+rVV10 single point, with a search for lower electronic states, 8 runs (105 to 220 atoms): 53 to 122 s each on 16 vCPUs (AMD EPYC, Intel Xeon).", "anneals by molecular dynamics, and relaxations with a learned potential, and not DFT, 5 runs (128 to 220 atoms): 153 to 210 s each on one shared H100.", "r²SCAN+rVV10 start of a relaxation, with the learned potential PET-MAD choosing the steps, 25 runs (128 to 220 atoms): 28 to 183 s each on 16 vCPUs (AMD EPYC, Intel Xeon).", "r²SCAN+rVV10 relaxation of a molecule in the DFT code, with the learned potential PET-MAD choosing the steps, 2 runs (4 to 27 atoms): 31 to 75 s each on 8 vCPUs (Intel Xeon).", "r²SCAN+rVV10 single point of a molecule in the DFT code, with a search for lower electronic states, 2 runs (4 to 27 atoms): 33 to 110 s each on 8 vCPUs (Intel Xeon).", "search for a layer's weakest molecule with the learned potential PET-MAD and D3(BJ) (209 atoms): 153 s on 16 vCPUs (AMD EPYC).", "rev-vdW-DF2 single point, with a search for lower electronic states, 7 runs (105 to 220 atoms): 39 to 109 s each on 16 vCPUs (AMD EPYC, Intel Xeon).", "optB88-vdW single point, with a search for lower electronic states, 7 runs (105 to 220 atoms): 26 to 130 s each on 16 vCPUs (AMD EPYC, Intel Xeon).", "HSE06-D3(BJ) single point, with a search for lower electronic states, 7 runs (105 to 220 atoms): 193 to 502 s each on 16 vCPUs (AMD EPYC, Intel Xeon).", "ωB97M-V single point, with a search for lower electronic states, 7 runs (105 to 220 atoms): 319 to 1,040 s each on 16 vCPUs (AMD EPYC, Intel Xeon).", "rev-vdW-DF2 single point of a molecule in the DFT code, with a search for lower electronic states, 2 runs (4 to 27 atoms): 46 to 62 s each on 8 vCPUs (AMD EPYC, Intel Xeon).", "optB88-vdW single point of a molecule in the DFT code, with a search for lower electronic states, 2 runs (4 to 27 atoms): 11 to 50 s each on 8 vCPUs (AMD EPYC).", "HSE06-D3(BJ) single point of a molecule in the DFT code, with a search for lower electronic states (27 atoms): 30 s on 16 vCPUs (AMD EPYC).", "ωB97M-V single point of a molecule in the DFT code, with a search for lower electronic states (27 atoms): 62 s on 16 vCPUs (AMD EPYC).", "HSE06-D3(BJ) single point of a molecule in the DFT code, with a search for lower electronic states (4 atoms): 11 s on 8 vCPUs (AMD EPYC).", "ωB97M-V single point of a molecule in the DFT code, with a search for lower electronic states (4 atoms): 28 s on 8 vCPUs (AMD EPYC)."]}